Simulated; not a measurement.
{"material": "amorphous La₆₁Hf₃₉ oxide", "nominal_atomic_percent": {"Hf": 14.47, "La": 22.63, "O": 62.89}, "how_its_cells_were_made": "The learned potential PET-MAD-S 1.6 cooled 6 melts of about 97 atoms (starting temperature 4300 to 4500 K) at 94 to 300 K/ps, with its pressure corrected to DFT's, to 45% of their starting temperature, and then to 300 K in a few ps. VASP, in r²SCAN+rVV10 without spin, then relaxed each glass's atoms and volume at 0 K. Springs kept the hot anions from pairing. So fast a quench leaves more disorder than a real glass has, and the composition may really crystallise or unmix.", "cell": "Number 6 of 6. One cell's values scatter about the glass's.", "atoms_in_the_cell": {"Hf": 14, "La": 22, "O": 61}, "structure": {"method": "A learned potential's quench, last relaxed in r²SCAN+rVV10 by our DFT code.", "cubic_cell_side_angstrom": 11.4, "positions_angstrom": {"Hf": [[11.38, 3.66, 1.28], [5.98, 6.92, 6.79], [6.05, 4.32, 3.88], [6.39, 3.23, 0.19], [1.23, 1.92, 7.36], [6.28, 7.05, 10.8], [9.79, 9.51, 1.87], [10.82, 1.36, 4.52], [1.06, 5.18, 9.64], [5.86, 1.24, 5.38], [6.86, 1.41, 8.49], [6.73, 10.67, 11.0], [5.08, 0.97, 2.14], [8.69, 7.11, 5.18]], "La": [[2.72, 1.84, 10.89], [0.54, 8.93, 10.77], [8.78, 3.72, 5.91], [8.58, 10.48, 5.29], [8.98, 7.82, 8.72], [10.25, 0.77, 9.96], [8.45, 1.41, 2.21], [2.62, 3.3, 3.97], [9.21, 4.36, 9.52], [0.62, 5.13, 6.46], [0.8, 0.32, 1.74], [3.29, 9.18, 1.23], [4.12, 3.83, 7.99], [0.4, 7.11, 3.18], [3.87, 11.03, 7.85], [2.67, 10.56, 4.48], [6.47, 9.06, 2.92], [0.37, 9.75, 7.12], [8.65, 5.92, 1.47], [3.49, 7.03, 4.6], [3.48, 5.43, 0.9], [3.4, 7.54, 8.9]], "O": [[5.79, 5.15, 0.19], [2.12, 9.39, 8.68], [5.2, 1.81, 7.27], [7.6, 5.61, 4.03], [8.83, 1.85, 4.56], [2.48, 7.1, 2.19], [10.64, 5.19, 2.33], [8.48, 3.38, 0.17], [6.85, 7.45, 1.33], [6.58, 0.24, 3.57], [4.37, 7.61, 11.15], [2.03, 10.78, 11.29], [2.5, 3.3, 6.35], [8.19, 6.24, 10.42], [9.99, 11.13, 3.2], [1.35, 1.19, 3.96], [1.87, 3.72, 1.71], [0.63, 9.39, 2.18], [5.47, 0.05, 9.55], [6.64, 1.17, 0.7], [6.61, 3.21, 5.46], [10.16, 7.78, 0.93], [10.49, 10.74, 0.37], [8.46, 2.66, 8.05], [8.01, 10.24, 1.31], [1.73, 5.48, 4.5], [8.01, 0.34, 9.81], [7.02, 8.85, 10.1], [10.58, 11.28, 5.8], [4.76, 2.22, 3.85], [7.26, 0.37, 6.68], [6.85, 8.14, 5.31], [0.39, 1.98, 0.01], [10.2, 5.83, 5.18], [4.57, 11.16, 5.59], [7.98, 6.22, 6.97], [10.8, 6.12, 8.61], [10.68, 2.25, 2.54], [5.67, 6.52, 8.78], [5.32, 10.41, 1.12], [0.16, 0.54, 8.3], [5.07, 5.48, 5.86], [6.1, 2.98, 9.61], [0.41, 3.5, 8.47], [11.2, 2.81, 5.86], [4.4, 8.15, 6.83], [6.87, 3.38, 2.34], [9.49, 8.59, 6.42], [4.22, 8.95, 3.39], [2.0, 0.13, 6.52], [2.83, 1.77, 8.63], [10.47, 9.45, 9.14], [4.33, 5.04, 3.19], [1.58, 8.5, 5.11], [1.71, 6.83, 10.59], [11.03, 4.67, 10.99], [9.05, 8.35, 3.52], [2.32, 5.7, 7.99], [2.78, 4.16, 10.24], [4.5, 2.54, 0.92], [3.26, 0.22, 2.28]]}}, "density": {"method": "The volume that VASP's r²SCAN+rVV10 gave after the learned potential's quench.", "known_error": "It was 4% from the measured density (root mean square) in 45 oxide glasses and dense films.", "g_per_cm3": 7.32}, "thermal_conductivity": {"method": "Calculated by the harmonic theory of Allen and Feldman, in r²SCAN+rVV10 without spin, by our plane-wave PAW DFT code. That relaxed the cell's atoms again at its volume, to 0.003 eV/Å, and found its force constants by perturbation theory, at 500 eV and Γ. They were interpolated to 4×4×4 wavevectors, with the long-ranged forces of the Born charges. A mode's diffusivity sums its couplings to the others by the heat flux, and we gave that sum's delta function a Gaussian's standard deviation of 0.91 meV, which is four spacings of the lower half of the modes. The modes have Bose–Einstein statistics, and the structure is frozen at every temperature. Anharmonicity, the long free paths of sound waves, any electrons' heat and a film's interfaces are left out.", "known_error": "It usually reads low, and it failed its check on films. For about 55 bulk oxide glasses at room temperature, it gave a median 0.8 of the measured value, and 0.65 to 1.1 for eight in ten. About a quarter of those were measured as diffusivities, which we multiplied by our own heat capacities. For 19 oxide and nitride films the median was 0.8 too, but that range was 0.5 to 1.6, and it predicted the changes between one laboratory's films no better than assuming none. In–Zn and In–Ga–Zn oxides read 0.45 to 0.75, and no oxide of Hf or Zr could be checked. Other temperatures are nearly unchecked, and the cold values can be much lower still, as Si₃N₄'s was at 100 K.", "at_300_k_w_per_m_k": 0.78, "along_x_y_and_z_at_300_k_w_per_m_k": [0.792, 0.735, 0.813], "by_temperature_w_per_m_k": {"100 K": 0.44, "150 K": 0.58, "200 K": 0.674, "250 K": 0.737, "300 K": 0.78, "400 K": 0.83, "500 K": 0.857, "600 K": 0.872}}, "dielectric_response": {"method": "Perturbation theory in r²SCAN+rVV10 by our DFT code, on a shifted 2×2×2 mesh, with the ions' part from the harmonic modes at Γ. One soft mode can dominate that part in a cell.", "known_error": "These weren't themselves checked against measurements. In 356 oxide cells both constants were a median 2% above those of a method in VASP, whose static constant erred by about 25% against measured oxides. That one was 1.6 to 1.8 times too high for five of nine films with much La or Zr, and only 0.4 to 0.6 of the four highest measured constants, those of Nb₂O₅, SrTa₂O₆, LaLuO₃ and a bismuth borate.", "electronic_dielectric_constant": 4.26, "static_dielectric_constant": 27.9, "mean_born_charges_e": {"Hf": 4.93, "La": 4.14, "O": -2.62}}, "notes_on_the_results": {"remarks": ["2 of the 6 melts showed Bragg peaks at first, and ended amorphous only when cooled again, faster."]}, "run_times": ["r²SCAN+rVV10 relaxation, perturbation theory with a field and Allen–Feldman sums in our DFT code (97 atoms): 792 s on 16 vCPUs (AMD EPYC)."]}